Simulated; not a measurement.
{"formula": "La3YPt8", "space_group": "R3m", "property": "orbital make-up of the electronic states", "method": {"name": "r²SCAN, with Löwdin's projections of the states", "program": "our DFT code", "known_error": "In our tests on 61 crystals, our DFT code and VASP agreed within 0.05 eV on a centre and 1 point on a share nine times in ten, but another choice of orbitals often changes a share by 10 to 60% of itself, and typically moves a centre by 0.1 eV, or by 0.3 for an early metal's d and 0.7 for a metal's p."}, "notes": ["Our DFT code projects the states on free atoms' orbitals, made orthogonal by Löwdin's method, and our own script averages over energy, so counts and shares are approximate.", "A shell's centre is the mean energy of the middle 80% of its filled states, over all its element's atoms, and its marks are the means around their 10% and 90% points. Its count includes its share of the bonds, so a formally empty shell has one too.", "Energies are from the Fermi level, and states are counted down to −12 eV, or −17 for La 5d and Y 4d. A shell may have gaps between its marks, so its centre is a mean and needn't be a level. Weight in a distant band can pull a mark far out, and the centre too.", "Densities of states are of both spins, and are converged to about 5%, except beside narrow peaks and in dips. Those at the Fermi level are averaged over about 0.1 eV, so beside a steep edge they take in its tail.", "The rest of the states lies in shells that aren't named, such as most elements' outer s, or in no orbital, as between the atoms. Most metals' empty p shells aren't projected on, so their neighbours' counts and shares take in part of that weight.", "The d shells of La and Y are wide enough to take in part of the neighbours' states, so their weight in the filled states and at the Fermi level can be too high.", "The f shell of La is empty in the free atom, so its count is mixed in from other states, and its weight in the filled states and at the Fermi level depends much on the projection.", "These states are calculated without spin–orbit coupling, which would split Pt 5d."], "structure": {"cell": {"a": 5.5, "c": 26.961}, "sites": [["La", "3a", 0, 0, 0], ["La", "3a", 0, 0, 0.1257], ["La", "3a", 0, 0, 0.5006], ["Y", "3a", 0, 0, 0.6249], ["Pt", "3a", 0, 0, 0.3125], ["Pt", "3a", 0, 0, 0.8128], ["Pt", "9b", 0.1663, 0.8337, 0.8974], ["Pt", "9b", 0.1677, 0.8323, 0.3949]], "relaxed_in": "r²SCAN", "starting_structure": "a calculated one from the Alexandria database"}, "values": {"filled_shells": {"La 5d": {"electrons_per_atom": 2.2, "centre_eV": -3.32, "lower_mark_eV": -6.0, "upper_mark_eV": -0.5}, "La 4f": {"electrons_per_atom": 0.2, "centre_eV": -2.52, "lower_mark_eV": -5.0, "upper_mark_eV": -0.3}, "Y 4d": {"electrons_per_atom": 1.9, "centre_eV": -3.16, "lower_mark_eV": -5.9, "upper_mark_eV": -0.4}, "Pt 5d": {"electrons_per_atom": 8.9, "centre_eV": -3.58, "lower_mark_eV": -5.5, "upper_mark_eV": -1.6}}, "states_at_the_fermi_level_per_eV_per_atom": 0.28, "mean_states_per_eV_per_atom_in_ranges_from_the_fermi_level": {"−1.5 to 0 eV": 0.52, "−0.3 to 0 eV": 0.55, "0 to 0.3 eV": 0.25, "0 to 1.5 eV": 0.76}, "shares_at_the_fermi_level_percent": {"Pt 5d": 32, "La 5d": 25, "Y 4d": 9, "La 4f": 5, "the rest": 29}, "states_at_the_fermi_level_per_eV_per_atom_of_its_element": {"La 5d": 0.28, "La 4f": 0.057, "Y 4d": 0.31, "Pt 5d": 0.14}}, "ground_state": {"method": "r²SCAN", "program": "our DFT code", "energy_above_hull_meV_per_atom": 24, "magnetic_order": "none"}, "notes_on_the_results": {"notes": ["Within 1.5 eV of the Fermi level the density of states, per eV and atom and averaged over about 0.1 eV, is highest (1.39) at +1.35 eV. Within 1.5 eV of the Fermi level it is lowest (0.23) at +0.15 eV."]}, "run_times": {"this_property": ["Our DFT code, r²SCAN single point with density of states (12 atoms, 8×8×8 k-mesh, 14×14×14 k-mesh for the density of states): 91 s on 16 vCPUs (AMD EPYC)."]}}